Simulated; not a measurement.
{"formula": "SrRhGe", "space_group": "P4/nmm", "property": "optical response and colour of a metal", "method": {"name": "r²SCAN+rVV10", "program": "dft", "known_error": "In our tests on 21 metals, its reflectance near 633 nm missed the measured one by 4 percentage points in the median, but by 19 to 28 in copper, TiN and AuAl₂, and in an earlier test by 38 in VN."}, "notes": ["The spectrum is that of independent particles, without local fields or spin–orbit coupling. The free electrons' damping isn't calculated, but taken as 0.1 eV. The transitions between bands are smeared by 0.1 eV, and their lifetimes, which would smooth peaks and dips, are left out.", "A reflectance is a flat surface's at normal incidence, and the colour is that of its mirror reflection in daylight. They and ε are means over polarisations. The film is free-standing and has that mean ε, and the sunlight is AM1.5G. The sphere is far smaller than the wavelength, and a value for a range is a mean over photon energy. The dip is the lowest clear local minimum from 390 to 750 nm, and its place is only rough.", "Local fields would change ε most for light polarised perpendicular to its layers.", "The lowest plasmon is taken as the first energy at which ε₁ rises through zero with an ε₂ under 2, or under 5 if that zero is sharp. The strongest peak of energy loss can lie far higher. Over 8 eV ε₁ often grazes zero, so the plasmon can be many eV wide, and another zero could have counted. Its energy hasn't been tested against measurement."], "values": {"unscreened_plasma_energy_of_free_electrons_eV": 3.44, "least_unscreened_plasma_energy_over_polarisations_eV": 3.18, "polarisation_of_plasmon_and_onset": "along c", "lowest_plasmon_eV": 10.24, "interband_onset_eV": null, "reflectance_percent": {"450 nm": 33, "550 nm": 42, "633 nm": 54, "650 nm": 55}, "permittivity_at_633_nm": {"ε1": -3.6, "ε2": 13}, "dip_in_reflectance": {"wavelength_nm": 470, "reflectance_percent": 31}, "interband_ε2": {"0.5 eV": 20, "0.75 eV": 21, "1 eV": 25, "1.25 eV": 15, "1.5 eV": 13, "2 eV": 12, "3 eV": 9.0, "5 eV": 4.5}, "plasmonic_quality_−ε1/ε2_at_633_nm": 0.28, "colour_CIELAB": {"L*": 72, "a*": 6, "b*": 13, "C*": 15}, "sunlight_absorbed_by_an_opaque_piece_percent": 51, "daylight_through_a_10_nm_film_percent": 42, "width_of_hyperbolic_range_eV": 0.0, "absorption_of_a_small_sphere_in_water_um2_per_um3": {"400 to 700 nm": 23, "700 to 1350 nm": 8.2}, "mean_interband_ε2_from_800_to_2500_nm": 19}, "structure": {"origin_choice": 2, "cell": {"a": 4.143, "c": 8.594}, "sites": [["Sr", "2c", 0.25, 0.25, 0.3074], ["Rh", "2a", 0.75, 0.25, 0], ["Ge", "2c", 0.25, 0.25, 0.8466]], "relaxed_in": "r²SCAN+rVV10", "starting_structure": "a calculated one from the Open Quantum Materials Database"}, "ground_state": {"method": "r²SCAN+rVV10", "program": "dft", "energy_above_hull_meV_per_atom": 0, "magnetic_order": "none"}, "notes_on_the_results": {"notes": ["The free electrons' plasma energy is 3.44 eV (3.2 across c and 3.9 along c). The plasmon is given for light polarised along c, where the crystal conducts best. That polarisation's ε₁ first rises through zero at 2.43 eV, but with an ε₂ of 3.2 that is too damped to count as a plasmon. With such a loss a zero counts only if its width is under a fifth of its energy, and this one's width is 0.80 eV. The lowest zero that is sharp, or has little loss, is the plasmon at 10.24 eV.", "Up to 8 eV, the mean ε₂ of the transitions between bands has local peaks of 24 at 1.0 eV and 19 at 1.8 eV. For light polarised along c, the ε₂ of the transitions between bands is already over 1 at 0.3 eV, the lowest energy that is looked at, so no onset is given. A clear window, in which it stays under 1 just above the plasmon, is looked for only where the plasmon lies under 5 eV.", "Between 0.5 and 5 eV, a small sphere of it in water absorbs with its most prominent peak at 4.46 eV, where its cross-section for each volume is 83 μm² per μm³ and ε is −2.0 + 3.9i for the polarisation that absorbs most. The sphere's plasmon needs ε₁ near −3.5 and a small ε₂.", "From 3.03 eV to 5.36 eV, ε₁ is negative for one polarisation and positive for another, and that is the widest of several such stretches. But to count as hyperbolic it has to be larger in size than ε₂ in both, and no such range is 0.05 eV wide. Within that stretch it comes nearest at 4.28 eV, where ε is −2.7 + 4.5i across c and 3.3 + 6.4i along c."]}, "run_times": {"this_property": ["r²SCAN+rVV10 single point with independent-particle optics (6 atoms, 432 k-points, 62 empty bands): 8.7 min on 4 vCPUs (AMD EPYC)."]}}